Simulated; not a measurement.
{"formula": "Cu2GaAlSe4", "space_group": "I-4", "property": "electronic permittivity and Born charges", "method": {"name": "HSE06 perturbation theory, with the ions held, on the structure from r²SCAN", "program": "dft", "known_error": "In our tests of HSE06 on 19 crystals without moments, the electronic permittivity was typically 2% from the measured one, and at worst 35% too low."}, "notes": ["The structure's stability wasn't tested in HSE06.", "The remaining notes are on the crystal's structure and ground state.", "r²SCAN puts Cu's and Ag's filled d levels too high, so such a compound's gap is typically 0.6 to 1.1 eV too narrow, and can close."], "caution": "Some of these results are doubtful; see the notes after them.", "values": {"electronic_permittivity": null, "refractive_index": null, "principal_refractive_indices": null, "birefringence": null, "reflectance_below_the_gap": null, "electronic_polarisability_Å3_per_formula_unit": null, "electronic_permittivity_tensor": null, "born_charges_e": null}, "structure": {"cell": {"a": 5.603, "c": 11.067}, "sites": [["Cu", "2a", 0, 0, 0], ["Cu", "2c", 0, 0.5, 0.25], ["Ga", "2b", 0, 0, 0.5], ["Al", "2d", 0, 0.5, 0.75], ["Se", "8g", 0.2483, 0.2494, 0.8741]], "relaxed_in": "r²SCAN", "starting_structure": "a calculated one from the Materials Project"}, "ground_state": {"method": "r²SCAN", "program": "dft", "energy_above_hull_meV_per_atom": 1, "magnetic_order": "none"}, "notes_on_the_results": {"notes": ["The numbers that follow are only as calculated, and are too unsure to count as results. The response to a field didn't converge with the k-points of our usual mesh, and no finer one was run.", "Electronic permittivity ε∞, with the ions held: 6.81 in the plane of a and b and 6.81 along c, with a mean of 6.81. Well below the gap and above the vibrations, the mean gives a refractive index of 2.610, and the birefringence is 0.001, with the lower index for a field along c.", "Born charges in e, as means over directions: Cu1 +0.87, Cu2 +0.87, Ga +2.69, Al +2.53, Se −1.74 (principal values −2.41, −1.56 and −1.25).", "Where the gap without exact exchange is narrow or closed, as it is here, HSE06's electronic permittivity can be far off."]}, "run_times": {"this_property": ["HSE06 single point (8 atoms, 4×4×4 k-mesh): 51 s on 16 vCPUs (Intel Xeon).", "HSE06 DFPT permittivity and Born charges with their ground state (8 atoms, 4×4×4 k-mesh): 5.6 min on 16 vCPUs (AMD EPYC).", "Together these used 1.7 vCPU-hours."]}}